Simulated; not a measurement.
{"material": "amorphous SiO₂/largely crystalline HfO₂ with an oxide layer of 75% Sc and 25% Mo", "family": "dipole layers between amorphous silica and largely crystalline hafnia", "design": {"dopant": "Sc", "codopant": "Mo", "share": 25}, "added_cations_1e14_per_cm2": {"Mo": 1.81, "Sc": 5.44}, "method": "Learned potentials made this structure. NEP89 quenched the two films, and PET-MAD relaxed them, and then, with every mass set to 25 u, melted the middle of the stack at 5000 K, held it at 3200 K for 4.5 ps, cooled it to 1400 K in 9 ps and then to 100 K, and relaxed it. r²SCAN at 500 eV (PAW, Γ point, dipole correction) then relaxed it for up to 12 steps, towards 0.12 eV/Å. Atoms tagged 0 stayed where the potentials put them, and those tagged 2 moved as one body. The undoped stacks' and crystalline oxides' values were calculated beforehand in the DFT code, with the same PAW files. A threshold shift is the vacuum step of a blank, which is the same stack with a layer of HfO₂, less this stack's.", "check_against_measurements": "This method missed its check: for six elements, differences between mean shifts were 0.32 V off, where 0.25 was allowed and predicting no change gives 0.44. That supports a large change's direction, and not its size. The other quantities are unchecked. No measured shift was compared for Mo. Measured with Sc alone, in other stacks: −0.05 V for a whole film of its oxide, with fixed charge taken out (Adachi et al., ECS Transactions 11(4), 157, 2007).", "limits": "There is no silicon channel, gate metal or fixed charge, and the layer was put at the interface by hand. The potentials have no explicit long-range electrostatics. PET-MAD's energies favour large dipoles more than r²SCAN's do, so it probably exaggerates differences between layers. The slab's free faces can set its gap. The melt's height is fixed by an assumed volume for each oxide, which the added thickness mostly repeats.", "note": "This is one small glass. Its step scatters from glass to glass by 0.6 to 1.2 V, depending on the layer, so only the mean of many is a prediction. A state's shares are as the DFT code divides it among the atoms, and another division would give other shares.", "zero_of_the_shifts": "The blank only adds HfO₂ to HfO₂, which should shift nothing, yet its vacuum step lies 0.26 ± 0.05 V from that of the stack with no layer, for an unknown cause. So the zero of these shifts is unsure by about that much, and those from the blank were mostly more negative than the measured ones. This layer's mean shift is negative from the blank and positive from the stack with no layer, so the calculation doesn't show which way it moves a threshold.", "threshold_shift_of_all_cells_V": {"mean": -0.052, "standard_error": 0.078, "cells": 125, "mean_from_the_stack_with_no_layer": 0.204}, "r2SCAN": {"vacuum_step_hafnia_less_silica_eV": -2.347, "slab_gap_eV": 2.76, "highest_filled_state_shares": {"Si": 0.02, "O": 0.95, "Hf": 0.0, "Sc": 0.02, "Mo": 0.0}, "lowest_empty_state_shares": {"Si": 0.01, "O": 0.39, "Hf": 0.03, "Sc": 0.01, "Mo": 0.56}, "threshold_shift_V": 0.435, "largest_force_left_eV_per_angstrom": 0.082, "dopants": {"Mo": {"effective_coordination_number": 3.88, "oxygen_bond_angstrom": 1.792, "share_of_its_oxygens_on_Si": 0.33, "share_of_its_oxygens_on_Hf": 0.22}, "Sc": {"effective_coordination_number": 4.76, "oxygen_bond_angstrom": 2.07, "share_of_its_oxygens_on_Si": 0.36, "share_of_its_oxygens_on_Hf": 0.48}}, "Si_O_Si_bridges": 41, "oxygens_on_one_Si": 14, "O_O_bonds": 0}, "structure_from_the_learned_potentials": {"cell_angstrom": [10.5, 10.5, 29.0], "elements": "Si Si O O O O Si Si O Si Si Si O O Si O O O O O Si Si Si O Si Si O O Si Si O Si O O O O O Si Si O O O O O O O O O O O Si O Si O O O Si O O O Si O O O O O O O O Si Si O O O O O O O O Hf Hf O Hf Hf O O Hf O O Hf Hf O O O Hf O O O O O O O Hf O O Hf Hf Hf Hf O O Hf Hf O O O Hf Hf O O O O O O Hf O O Hf Hf O O O O Hf O O Hf O O O Hf O Hf O O O O Sc Sc Mo Sc O O O O Sc Sc O Sc O Mo O O O O O O", "tags": "01010001011101111101010101100000111011110001101110110101101000011001101012222211222222211221121212121111111222211221222111212212121221111122111111111111111111111111111", "positions_angstrom": [[0.085, 1.847, 6.177], [1.03, 8.148, 9.206], [5.733, 1.923, 8.84], [10.31, 2.698, 12.288], [9.48, 2.924, 5.546], [9.494, 8.159, 6.117], [8.336, 3.964, 6.173], [2.458, 7.613, 16.468], [6.788, 7.422, 5.887], [3.9, 10.49, 13.35], [6.868, 1.666, 9.993], [2.107, 8.884, 11.883], [6.843, 3.628, 5.598], [9.375, 5.829, 16.576], [4.142, 6.864, 10.917], [3.788, 5.375, 10.455], [5.373, 6.676, 11.908], [9.012, 10.18, 12.697], [8.656, 5.58, 6.068], [7.092, 8.543, 12.232], [0.212, 9.227, 6.468], [10.48, 3.964, 11.323], [4.4, 2.756, 8.445], [9.91, 5.292, 12.14], [8.275, 7.118, 6.549], [8.735, 7.527, 9.631], [1.337, 9.082, 10.477], [4.267, 8.167, 5.106], [3.259, 9.254, 5.856], [3.869, 7.798, 8.224], [1.657, 8.867, 5.745], [5.261, 3.991, 5.859], [3.97, 7.379, 15.882], [7.799, 6.618, 10.587], [6.531, 2.872, 11.134], [4.216, 2.88, 5.234], [2.915, 7.485, 11.737], [4.945, 8.668, 15.532], [6.929, 6.971, 11.919], [3.529, 3.02, 9.746], [1.594, 2.156, 5.628], [10.28, 0.24, 5.981], [2.362, 7.375, 8.652], [4.641, 7.794, 9.651], [1.198, 8.88, 13.176], [8.092, 7.309, 8.169], [8.322, 1.636, 9.301], [3.203, 10.114, 11.962], [5.238, 0.925, 13.058], [3.715, 9.208, 7.427], [9.027, 5.782, 13.402], [8.662, 9.05, 10.201], [5.203, 6.975, 5.785], [7.46, 5.923, 13.025], [8.313, 3.641, 7.753], [4.405, 9.177, 14.084], [7.996, 9.716, 11.549], [0.012, 2.103, 7.779], [10.315, 7.112, 9.539], [4.516, 6.73, 7.225], [3.172, 1.799, 5.905], [5.078, 5.465, 5.159], [3.427, 1.845, 7.516], [1.5, 4.313, 10.938], [9.794, 3.688, 9.87], [3.462, 0.288, 5.349], [4.916, 3.97, 7.472], [6.481, 8.33, 15.48], [6.936, 0.361, 10.97], [9.313, 2.744, 8.647], [3.07, 4.011, 10.942], [0.502, 9.185, 8.087], [8.385, 0.765, 18.245], [4.37, 4.263, 22.081], [1.893, 2.508, 23.839], [4.702, 6.012, 23.893], [9.952, 2.505, 23.894], [1.893, 6.01, 23.84], [5.295, 7.773, 18.399], [9.572, 6.102, 18.581], [3.259, 9.509, 22.366], [7.142, 9.511, 23.838], [5.847, 7.758, 23.468], [0.596, 4.255, 23.469], [4.37, 0.76, 22.082], [1.842, 7.76, 21.88], [0.595, 7.756, 23.467], [2.801, 7.604, 18.13], [9.315, 9.136, 16.132], [0.598, 0.756, 23.469], [8.51, 9.508, 22.366], [3.192, 2.373, 16.372], [1.269, 3.513, 14.656], [9.622, 0.757, 22.081], [3.979, 2.572, 18.199], [7.092, 7.756, 21.881], [2.899, 0.633, 18.211], [1.893, 9.508, 23.839], [0.46, 9.62, 19.8], [7.144, 6.011, 23.84], [9.381, 7.178, 14.145], [3.002, 9.462, 20.188], [6.946, 4.36, 19.801], [3.474, 3.369, 12.362], [5.406, 1.158, 18.753], [1.52, 7.844, 19.77], [1.598, 4.283, 19.758], [3.258, 6.012, 22.366], [5.845, 0.759, 23.468], [4.701, 9.509, 23.893], [7.14, 2.508, 23.838], [4.393, 9.676, 18.616], [1.941, 0.59, 16.17], [9.953, 6.006, 23.891], [1.842, 4.259, 21.883], [6.82, 2.942, 16.182], [8.509, 2.506, 22.367], [8.509, 6.007, 22.366], [4.699, 2.512, 23.894], [0.476, 0.939, 17.77], [3.008, 2.545, 20.084], [8.256, 5.966, 20.195], [9.62, 4.255, 22.082], [7.989, 2.542, 20.168], [3.259, 2.511, 22.366], [7.092, 0.758, 21.882], [0.403, 2.48, 19.892], [5.844, 4.26, 23.47], [9.585, 2.41, 18.28], [7.09, 4.26, 21.883], [6.85, 5.635, 16.064], [1.842, 0.761, 21.881], [9.62, 7.758, 22.079], [6.861, 7.8, 19.753], [8.273, 9.442, 20.182], [3.044, 6.044, 20.242], [7.107, 0.635, 19.778], [0.267, 4.34, 18.179], [4.371, 7.761, 22.079], [9.952, 9.506, 23.893], [1.552, 0.759, 19.731], [0.52, 6.021, 20.083], [4.294, 5.987, 18.694], [5.76, 6.02, 20.097], [8.156, 4.213, 18.152], [8.979, 4.472, 14.457], [4.545, 9.828, 16.614], [0.545, 4.723, 16.107], [3.125, 3.001, 14.271], [7.893, 4.252, 16.143], [10.041, 2.39, 14.17], [2.918, 4.441, 18.211], [7.773, 2.145, 13.615], [1.621, 6.329, 16.059], [0.171, 7.721, 18.254], [9.534, 9.452, 18.099], [8.177, 7.533, 15.936], [5.453, 3.54, 13.99], [10.103, 9.347, 14.169], [5.379, 4.07, 18.561], [6.228, 2.428, 12.925], [2.983, 0.941, 14.296], [1.866, 9.098, 16.159], [8.104, 7.66, 18.149], [0.355, 0.716, 14.934], [9.575, 2.985, 16.322], [5.809, 9.546, 20.045]]}, "structure_after_r2SCAN": {"cell_angstrom": [10.5, 10.5, 29.0], "elements": "Si Si O O O O Si Si O Si Si Si O O Si O O O O O Si Si Si O Si Si O O Si Si O Si O O O O O Si Si O O O O O O O O O O O Si O Si O O O Si O O O Si O O O O O O O O Si Si O O O O O O O O Hf Hf O Hf Hf O O Hf O O Hf Hf O O O Hf O O O O O O O Hf O O Hf Hf Hf Hf O O Hf Hf O O O Hf Hf O O O O O O Hf O O Hf Hf O O O O Hf O O Hf O O O Hf O Hf O O O O Sc Sc Mo Sc O O O O Sc Sc O Sc O Mo O O O O O O", "tags": "01010001011101111101010101100000111011110001101110110101101000011001101012222211222222211221121212121111111222211221222111212212121221111122111111111111111111111111111", "positions_angstrom": [[0.085, 1.847, 6.177], [1.047, 8.16, 9.204], [5.733, 1.923, 8.84], [10.503, 2.768, 12.259], [9.48, 2.924, 5.546], [9.494, 8.159, 6.117], [8.336, 3.964, 6.173], [2.746, 7.67, 16.403], [6.788, 7.422, 5.887], [4.063, 10.516, 13.263], [6.904, 1.665, 9.944], [2.226, 8.905, 11.848], [6.843, 3.628, 5.598], [9.643, 5.871, 16.5], [4.228, 6.887, 10.889], [3.87, 5.422, 10.364], [5.447, 6.675, 11.894], [9.127, 10.172, 12.615], [8.656, 5.58, 6.068], [7.149, 8.574, 12.202], [0.212, 9.227, 6.468], [10.564, 4.012, 11.258], [4.4, 2.756, 8.445], [9.982, 5.338, 12.057], [8.275, 7.118, 6.549], [8.764, 7.53, 9.61], [1.386, 9.079, 10.482], [4.267, 8.167, 5.106], [3.259, 9.254, 5.856], [3.869, 7.798, 8.224], [1.657, 8.867, 5.745], [5.261, 3.991, 5.859], [4.25, 7.428, 15.805], [7.855, 6.627, 10.593], [6.698, 2.898, 11.081], [4.216, 2.88, 5.234], [3.003, 7.49, 11.727], [5.224, 8.708, 15.42], [6.999, 6.996, 11.922], [3.558, 3.024, 9.761], [1.594, 2.156, 5.628], [10.28, 0.24, 5.981], [2.362, 7.375, 8.652], [4.675, 7.845, 9.634], [1.38, 8.939, 13.184], [8.092, 7.309, 8.169], [8.344, 1.594, 9.241], [3.345, 10.118, 11.89], [5.382, 0.966, 12.976], [3.715, 9.208, 7.427], [9.152, 5.832, 13.341], [8.687, 9.063, 10.146], [5.203, 6.975, 5.785], [7.568, 5.983, 13.045], [8.313, 3.641, 7.753], [4.6, 9.221, 14.008], [8.064, 9.727, 11.504], [0.012, 2.103, 7.779], [10.34, 7.116, 9.541], [4.516, 6.73, 7.225], [3.172, 1.799, 5.905], [5.078, 5.465, 5.159], [3.427, 1.845, 7.516], [1.542, 4.422, 10.788], [9.781, 3.677, 9.876], [3.462, 0.288, 5.349], [4.916, 3.97, 7.472], [6.753, 8.344, 15.299], [6.998, 0.392, 10.97], [9.313, 2.744, 8.647], [3.104, 4.097, 10.876], [0.502, 9.185, 8.087], [8.699, 0.813, 18.162], [4.707, 4.305, 21.996], [2.23, 2.549, 23.753], [5.039, 6.054, 23.807], [10.289, 2.547, 23.808], [2.23, 6.052, 23.754], [5.603, 7.813, 18.331], [9.89, 6.148, 18.5], [3.596, 9.551, 22.28], [7.479, 9.553, 23.752], [6.184, 7.8, 23.382], [0.933, 4.297, 23.383], [4.707, 0.802, 21.996], [2.179, 7.802, 21.795], [0.932, 7.798, 23.382], [3.104, 7.626, 18.058], [9.571, 9.162, 16.082], [0.935, 0.798, 23.383], [8.847, 9.55, 22.28], [3.486, 2.416, 16.286], [1.493, 3.511, 14.645], [9.959, 0.799, 21.995], [4.299, 2.605, 18.093], [7.429, 7.798, 21.795], [3.215, 0.68, 18.118], [2.23, 9.55, 23.753], [0.796, 9.683, 19.722], [7.481, 6.053, 23.755], [9.561, 7.214, 14.076], [3.337, 9.5, 20.106], [7.271, 4.404, 19.724], [3.478, 3.537, 12.332], [5.727, 1.199, 18.666], [1.839, 7.9, 19.688], [1.927, 4.331, 19.666], [3.596, 6.054, 22.281], [6.182, 0.8, 23.383], [5.038, 9.551, 23.807], [7.477, 2.55, 23.752], [4.719, 9.736, 18.518], [2.17, 0.658, 16.076], [10.29, 6.048, 23.805], [2.179, 4.301, 21.797], [7.068, 2.99, 16.141], [8.846, 2.548, 22.281], [8.846, 6.049, 22.28], [5.036, 2.554, 23.808], [0.782, 1.023, 17.703], [3.338, 2.582, 20.001], [8.592, 6.006, 20.123], [9.957, 4.296, 21.996], [8.324, 2.581, 20.092], [3.596, 2.553, 22.28], [7.429, 0.8, 21.796], [0.723, 2.542, 19.823], [6.181, 4.302, 23.384], [9.884, 2.473, 18.213], [7.427, 4.302, 21.797], [7.089, 5.691, 16.12], [2.179, 0.803, 21.796], [9.958, 7.8, 21.993], [7.173, 7.845, 19.671], [8.601, 9.49, 20.102], [3.383, 6.079, 20.165], [7.429, 0.682, 19.689], [0.585, 4.388, 18.096], [4.708, 7.803, 21.994], [10.289, 9.548, 23.807], [1.877, 0.823, 19.643], [0.851, 6.064, 19.999], [4.625, 6.018, 18.617], [6.095, 6.064, 20.012], [8.47, 4.267, 18.099], [9.156, 4.516, 14.388], [4.916, 9.86, 16.535], [0.815, 4.788, 16.025], [3.358, 3.064, 14.2], [8.137, 4.303, 16.087], [10.252, 2.438, 14.136], [3.244, 4.48, 18.126], [8.006, 2.103, 13.598], [1.883, 6.402, 16.001], [0.478, 7.775, 18.194], [9.839, 9.499, 18.02], [8.422, 7.56, 15.886], [5.674, 3.547, 13.845], [10.248, 9.414, 14.09], [5.691, 4.095, 18.522], [6.482, 2.392, 12.856], [3.16, 0.981, 14.207], [2.178, 9.174, 16.147], [8.41, 7.699, 18.078], [0.545, 0.743, 14.886], [9.82, 3.056, 16.262], [6.138, 9.595, 19.95]]}, "run_times": ["melt and quench of 2 cells with the learned potential PET-MAD, 64 runs (167 atoms): 2,486 to 5,265 s each on 4 vCPUs (AMD EPYC, Intel Xeon).", "r²SCAN relaxation, 127 runs (167 atoms): 100 to 968 s each on 16 vCPUs (AMD EPYC, Intel Xeon).", "HSE06 single point, 4 runs (167 atoms): 435 to 449 s each on 16 vCPUs (AMD EPYC)."]}